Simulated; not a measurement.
{"formula": "Ba2SiO4", "space_group": "Pnma", "property": "a calculation that gave no result", "of": {"calculation": "a search for hops in a learned potential", "settings": {"ion": "Ba", "by": "interstitial"}}, "method": {"name": "a search for hops in a learned potential, for the crystal as relaxed in r²SCAN", "program": "UPET 0.3.1, and the DFT code"}, "notes": ["The remaining notes are on the crystal's structure and ground state.", "The gap in r²SCAN is typically 20 to 30% too narrow, by our tests."], "structure": {"cell": {"a": 7.521, "b": 5.802, "c": 10.257}, "sites": [["Ba", "4c", 0.0086, 0.25, 0.1943], ["Ba", "4c", 0.3389, 0.25, 0.9155], ["Si", "4c", 0.272, 0.25, 0.5794], ["O", "4c", 0.1941, 0.25, 0.4291], ["O", "4c", 0.4885, 0.25, 0.584], ["O", "8d", 0.1929, 0.0189, 0.6498]], "relaxed_in": "r²SCAN", "starting_structure": "a calculated one from the Materials Project"}, "ground_state": {"method": "r²SCAN", "program": "dft", "energy_above_hull_meV_per_atom": 0, "magnetic_order": "none"}, "notes_on_the_results": {"notes": ["No barrier is given for interstitial Ba, since the search in the learned potential failed to reach the saddle of a hop that may decide the barrier, and a second search, in PET-OMat, gave no sound path either. So DFT had no sound path to calculate. The search ran in the learned potential PET-MAD, in a supercell of 56 atoms that repeats every 9.5 Å, with the crystal's lattice held. The interstitial and its saddles were then relaxed again in a cell of 224 atoms (15.5 Å), whose energies are given. The potential has no notion of charge. The interstitial can rest in several forms. Form A is at (0.10, 0.10, 0.84), with 5 O at 2.39 to 2.66 Å, 1 more O at 2.95 Å and 3 Si at 2.99 to 3.18 Å. Form B, which is as low, is a pair of Ba atoms 2.96 Å apart that share one Ba1 site (1 atom of O has moved 1.0 Å). Form C, which is 0.43 eV higher, is a pair of Ba atoms 3.01 Å apart that share one Ba1 site (2 atoms of O have moved up to 1.5 Å). Form D, which is 0.47 eV higher, is at (0.42, 0.07, 0.13), with 5 O at 2.50 to 2.93 Å and 2 Si at 2.91 to 3.39 Å (2 atoms of O have moved up to 1.5 Å). Form E is 0.69 eV higher. Energies are counted from the interstitial's lowest form. The interstitial's lowest hops are one from form A to form B, in which 2 atoms move together, by 1.68 and 1.47 Å, with its saddle at 0.01 eV; one from form A to form B, in which 2 atoms move together, by 1.28 and 1.20 Å, at 0.12 eV; one from form A to form A, in which 2 atoms move together, by 2.19 and 2.19 Å, at 0.16 eV; one from form B to form D, in which 2 atoms move together, by 1.28 and 1.20 Å, at 0.19 eV in the smaller cell; one from form C to form C, in which the interstitial only turns in place, 2 atoms moving by 1.90 and 1.16 Å, at 0.45 eV. A saddle that is given only for the smaller cell couldn't be followed into the larger. Of 80 candidate hops, 46 were followed to a saddle, and 14 of those proved to be several hops in a row. As the potential relaxes them, without DFT, the hops that it followed to a saddle cross the crystal along b at 0.51 eV, which is at best an upper limit. That figure doesn't count as a value. Halfway along, and roughly relaxed by the potential in the smaller cell, one hop whose saddle wasn't reached lies at 0.59 eV. The search broke down there, so that is no result. Its band had its highest image at 0.83 eV when given up, which is no result either. The search was then repeated with PET-OMat as the potential. As the potential relaxes them, without DFT, the hops that it followed to a saddle cross the crystal along a at 0.48 eV, which fails a check and may be far off. That figure doesn't count as a value. Halfway along, and roughly relaxed by the potential in the smaller cell, 2 hops whose saddles weren't reached lie at 0.35 eV and 0.61 eV. The search broke down there, so that is no result. Every barrier, place, length and energy here, but the perfect crystal's, comes from structures that the learned potential relaxed and DFT didn't. Fixed settings of the search for hops, unless a run says otherwise: BFGS relaxes the defect's forms to 0.015 eV/Å or for 150 steps, whichever comes first. Each hop is first relaxed halfway along, in up to 5 of the roomiest ways past the atoms in between. Only hops that may bear on a barrier, and a few more, get a band, by one of those ways. Another way gets one only if its middle lies below that band's top, so a lower way can be missed. A band starts with 5 to 9 images between its ends, and has springs of 1 eV/Å² and the improved tangent. FIRE moves it to 0.3 eV/Å or for 25 steps, and then, with its top image climbing and looser limits for the others, to 0.04 eV/Å or for 80 steps. A band that passes a resting place is split there. A top image that hasn't settled is then moved on its own, by BFGS. A hop is given up if its ends relax to other places, if over 0.12 eV/Å is left on its top image, or if an atom jumps over 2.2 Å between images. In a larger cell BFGS relaxes each form and saddle to 0.01 eV/Å or for 110 steps, with a saddle kept from moving along its band. Any band still running 120 minutes into the search is stopped, and so is any relaxation at 180 minutes. Within one search, any second potential only recalculates the energies, with no atom moved, and its figures aren't given here."]}, "run_times": {"this_calculation": ["The learned potential PET-MAD, relaxations and nudged elastic bands for an interstitial's hops, then single points of the smaller cell in PET-OMat (57 atoms, at least 46 paths, minima and saddles relaxed again with 225 atoms): 2.2 h on 16 vCPUs (AMD EPYC).", "The learned potential PET-OMat, relaxations and nudged elastic bands for an interstitial's hops, then single points of the smaller cell in PET-MAD (57 atoms, at least 62 paths, minima and saddles relaxed again with 225 atoms): 1.8 h on 16 vCPUs (AMD EPYC).", "Together these used 64 vCPU-hours."]}}